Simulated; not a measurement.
{"formula": "NiAl2TeO6", "space_group": "C2/c", "property": "band gap and magnetic moments under pressure", "method": {"name": "r²SCAN+U (U = 2.4 eV on Ni), from cells of slightly less and more volume with the shape and atoms relaxed, at 0 K", "program": "dft", "known_error": "In our tests of r²SCAN on nine mostly stiff crystals without moments, the gap's dE/d ln V was on average 1.0 eV from the measured one and its dE/dP 7 meV per GPa, though a soft crystal's error per GPa can be many times that, and those tests say nothing of a magnet's slopes."}, "notes": ["The slopes leave out spin–orbit coupling, which can change them.", "The remaining notes are on the crystal's structure and ground state.", "In our tests on oxides of divalent Mn or Ni, the gap in r²SCAN with a U was mostly too narrow, by up to 1.8 eV.", "r²SCAN+U can choose the wrong magnetic order, or give one to a crystal that really has none."], "caution": "The crystal's structure or ground state is in some doubt; see the notes after the results.", "structure": {"cell": {"a": 10.09, "b": 8.578, "c": 5.442, "beta": 104.08}, "sites": [["Ni", "4e", 0, 0.0906, 0.25], ["Al", "8f", 0.2089, 0.4047, 0.2636], ["Te", "4e", 0, 0.7178, 0.25], ["O", "8f", 0.105, 0.1083, 0.6447], ["O", "8f", 0.1196, 0.2391, 0.1136], ["O", "8f", 0.1641, 0.4447, 0.5443]], "relaxed_in": "r²SCAN+U (U = 2.4 eV on Ni)", "starting_structure": "a calculated one from the Alexandria database"}, "values": {"gap_slope_with_pressure_meV_per_GPa": 16.8, "gap_slope_with_log_volume_eV": -2.0, "least_direct_gap_slope_with_log_volume_eV": -2.66, "log_moment_slope_with_log_volume": -0.02, "hydrostatic_bulk_modulus_GPa": 119}, "ground_state": {"method": "r²SCAN+U", "program": "dft", "energy_above_hull_meV_per_atom": 70, "band_gap_eV": 3.01, "band_gap_with_spin_orbit_eV": 2.99, "magnetic_order": "antiferromagnetic", "kind_of_order_is_decided_in_this_method": false}, "notes_on_the_results": {"notes": ["With 2% less and more volume (steps of 0.02 in ln V), and the shape and atoms relaxed, in the same magnetic order, the pressure changes by +2.51 and −2.23 GPa, which is a bulk modulus of 119 GPa. Each 1% of volume changes a by 0.22%, b by 0.51% and c by 0.32%, and the angles too.", "The r²SCAN+U gap changes by +37 meV when squeezed and by −43 meV when stretched, so dE/d ln V is −2.00 eV and dE/dP is 16.8 meV per GPa.", "The least direct gap changes by +53 meV when squeezed and by −53 meV when stretched, so its dE/d ln V is −2.66 eV and its dE/dP is 22.5 meV per GPa.", "The integral of the spin density's size, which is 0.21 μB per atom, changes by +0.05% when squeezed and by −0.05% when stretched, so d ln m/d ln V is −0.02.", "The remaining notes are on the crystal's structure and ground state.", "The magnetic order is undecided, since the lowest states are too close to rank with confidence."]}, "run_times": {"this_property": ["r²SCAN+U relaxation in a fixed cell, 7 runs (40 atoms, 90 k-points, spin-polarised): from 61 s to 2.0 min (both of those: 6 steps) on 16 vCPUs, summing to 11 min.", "r²SCAN+U single point with band energies, 3 runs (40 atoms, 90 k-points, spin-polarised): from 39 s (bands at 58 k-points) to 2.1 min (bands at 57 k-points) on 16 vCPUs, summing to 3.9 min.", "Together these used 3.9 vCPU-hours."]}}